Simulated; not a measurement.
{"formula": "Pd6Zn", "space_group": "R-3m", "property": "relaxed structure and formation energy", "method": {"name": "r²SCAN", "program": "dft", "known_error": "On alloys and other crystals with few anions or none in our tests, it missed measured formation enthalpies by 0.05 eV per atom and volumes by 1.5% on average. Its competing phases and elements may have used any of our builds. Put on one zero, their energies agreed within 0.13 meV per atom in nine of ten, but about one magnetic run in fifty ended in another state."}, "notes": ["A learned potential took the relaxation's first steps, and DFT finished it. No distortion of lower symmetry was looked for, except any that an order of spins or orbitals brings, so the crystal may be unstable against one.", "The hull is built from a list of measured and predicted phases of these elements, in the same method. Most of those were relaxed by a learned potential and then loosely by DFT, which in a few left the potential's cell as it was.", "In our tests the cohesive energies of 22 transition metals missed by 0.4 eV per atom on average, and a compound carries its elements' errors in proportion.", "The states at the Fermi level are averaged over about 0.1 eV.", "A label such as Pd1 counts that element's sites, in the structure's order.", "The formation energy is relative to fcc Pd (ferromagnetic in r²SCAN, unlike the real metal; the moments lower that metal by about 10 meV per Pd atom) and hcp Zn.", "Our list of phases has no other structure of this formula, so none was compared."], "caution": "Some of these results are doubtful; see the notes after them.", "structure": {"cell": {"a": 4.374, "c": 18.78}, "sites": [["Pd", "6c", 0, 0, 0.1402], ["Pd", "6c", 0, 0, 0.2879], ["Pd", "6c", 0, 0, 0.4295], ["Zn", "3a", 0, 0, 0]], "relaxed_in": "r²SCAN", "before_relaxation": {"source": "a calculated one from the Alexandria database", "space_group": "R-3m", "cell": {"a": 4.42, "c": 18.977}, "sites": [["Pd", "6c", 0, 0, 0.1404], ["Pd", "6c", 0, 0, 0.2878], ["Pd", "6c", 0, 0, 0.4296], ["Zn", "3a", 0, 0, 0]]}}, "values": {"formation_energy_eV_per_atom": -0.141, "energy_above_hull_meV_per_atom": 70, "cohesive_energy_eV_per_atom": 3.87, "band_gap_eV": 0.0, "states_at_fermi_level_per_eV_per_atom": 1.18, "unenhanced_sommerfeld_coefficient_mJ_per_K2_per_mol_of_atoms": 2.78, "density_g_per_cm3": 11.27, "volume_Å3_per_atom": 14.82, "magnetic_order": "none", "dimensions_of_bonding": 3, "is_polar": false, "nearest_neighbours_Å": {"Pd–Zn": 2.63, "Pd–Pd": 2.65}, "neighbours": {"Pd1": "1 Zn at 2.63 Å and 13 Pd at 2.66 to 3.11 Å", "Pd2": "11 Pd at 2.66 to 3.09 Å and 3 Zn at 2.67 Å", "Pd3": "11 Pd (8 at 2.65 to 2.70 and 3 at 3.11 Å) and 3 Zn at 3.10 Å", "Zn": "14 Pd (2 at 2.63, 6 at 2.67 and 6 at 3.10 Å)"}, "lowest_mixture_of_other_formulas": [{"formula": "Pd8Zn", "space_group": "I4/mmm", "share_of_atoms": 0.857, "formation_energy_eV_per_atom": -0.166, "structure_is_from": "OQMD"}, {"formula": "Pd2Zn", "space_group": "Pnma", "share_of_atoms": 0.143, "formation_energy_eV_per_atom": -0.48, "structure_is_from": "the Materials Project"}], "energy_above_that_mixture_meV_per_atom": 70}, "notes_on_the_results": {"notes": ["In a separate calculation of its elastic constants at 0 K, a strain lowered the structure's energy, so it came out mechanically unstable. These values are for it undistorted.", "No lower state came from starting with parallel or opposed spins."]}, "run_times": {"relaxation_and_ground_state": ["The learned potential PET-MAD, first guess at the structure, which DFT may not use (7 atoms): 10 s on 4 vCPUs (Intel Xeon).", "r²SCAN single point, 17 runs: from 8 s (7 atoms, 320 k-points, light settings) to 51 s (14 atoms, 169 k-points, spin-polarised, light settings) on 4 vCPUs (Intel Xeon), summing to 5.7 min.", "r²SCAN relaxation (7 atoms, 392 k-points, 7 steps): 21 s on 4 vCPUs (Intel Xeon).", "r²SCAN single point with band energies (7 atoms, 500 k-points, bands at 213 k-points): 27 s on 4 vCPUs (Intel Xeon).", "Together these used 27 vCPU-minutes."]}}